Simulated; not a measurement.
{"formula": "HgBeS2", "space_group": "Cm", "property": "Raman spectrum", "method": {"name": "harmonic modes at Γ, from force constants, Born charges and Raman tensors by perturbation theory in r²SCAN, with Placzek's formula for a powder's areas at 532 nm and 300 K, off resonance", "program": "The DFT code, with our own scripts for the modes, their symmetries and their areas", "known_error": "In our tests on 40 insulators, half of 110 measured Raman lines were met within 1.4%, and nine in ten within 7%; the line of largest area was the one that is measured strongest in 8 of 10 crystals (whose spectra we took from memory), and no efficiency was set against a measured one."}, "notes": ["Strongest means of largest area. Widths aren't calculated, and a narrow line may stand taller.", "Only a few kinds of bond are examined in naming a mode's motion, so it may also stretch others.", "Stability away from Γ wasn't calculated.", "The values leave out spin–orbit coupling.", "The remaining notes are on the crystal's structure and ground state.", "The gap in r²SCAN is typically 20 to 30% too narrow, by our tests."], "caution": "Some of these results are doubtful; see the notes after them.", "values": {"lines_allowed_by_symmetry": 21, "strongest_line_cm-1": 63, "strongest_line_percent_of_area": 34, "strongest_line_efficiency_1e-9_per_cm_per_sr": 2600, "total_efficiency_1e-9_per_cm_per_sr": 7500, "lines": [{"frequency_cm-1": 21, "symmetry": "A″", "area_percent_of_strongest": null, "kinetic_energy_and_motion": "Hg 95%"}, {"frequency_cm-1": 45, "symmetry": "A′", "area_percent_of_strongest": null, "kinetic_energy_and_motion": "Hg 87%"}, {"frequency_cm-1": 63, "symmetry": "A′", "area_percent_of_strongest": 34, "kinetic_energy_and_motion": "Hg 92%"}, {"frequency_cm-1": 63, "symmetry": "A″", "area_percent_of_strongest": 100, "kinetic_energy_and_motion": "S 61%, Hg 23%, Be 15%"}, {"frequency_cm-1": 106, "symmetry": "A′", "area_percent_of_strongest": 24, "kinetic_energy_and_motion": "S 60%, Hg 27%"}, {"frequency_cm-1": 159, "symmetry": "A″", "area_percent_of_strongest": "<1", "kinetic_energy_and_motion": "S 80%, Be 19%"}, {"frequency_cm-1": 175, "symmetry": "A′", "area_percent_of_strongest": 2, "kinetic_energy_and_motion": "S 67%, Hg 25%"}, {"frequency_cm-1": 229, "symmetry": "A″", "area_percent_of_strongest": 6, "kinetic_energy_and_motion": "S 94%"}, {"frequency_cm-1": 231, "symmetry": "A″", "area_percent_of_strongest": 3, "kinetic_energy_and_motion": "S 95%"}, {"frequency_cm-1": 243, "symmetry": "A′", "area_percent_of_strongest": "<1", "kinetic_energy_and_motion": "S 81%"}, {"frequency_cm-1": 262, "symmetry": "A′", "area_percent_of_strongest": 24, "kinetic_energy_and_motion": "S 93%"}, {"frequency_cm-1": 272, "symmetry": "A′", "area_percent_of_strongest": 5, "kinetic_energy_and_motion": "S 93%"}, {"frequency_cm-1": 307, "symmetry": "A′", "area_percent_of_strongest": 49, "kinetic_energy_and_motion": "S 96%"}, {"frequency_cm-1": 319, "symmetry": "A′", "area_percent_of_strongest": 34, "kinetic_energy_and_motion": "S 96%"}, {"frequency_cm-1": 341, "symmetry": "A′", "area_percent_of_strongest": 1, "kinetic_energy_and_motion": "S 98%"}, {"frequency_cm-1": 398, "symmetry": "A″", "area_percent_of_strongest": 4, "kinetic_energy_and_motion": "Be 78%, S 22%; stretches Be–S"}, {"frequency_cm-1": 441, "symmetry": "A″", "area_percent_of_strongest": "<1", "kinetic_energy_and_motion": "Be 81%, S 19%; stretches Be–S"}, {"frequency_cm-1": 497, "symmetry": "A′", "area_percent_of_strongest": "<1", "kinetic_energy_and_motion": "Be 79%, S 21%; stretches Be–S"}, {"frequency_cm-1": 511, "symmetry": "A′", "area_percent_of_strongest": 1, "kinetic_energy_and_motion": "Be 89%; stretches Be–S"}, {"frequency_cm-1": 537, "symmetry": "A′", "area_percent_of_strongest": 1, "kinetic_energy_and_motion": "Be 93%; stretches Be–S"}, {"frequency_cm-1": 547, "symmetry": "A′", "area_percent_of_strongest": "<1", "kinetic_energy_and_motion": "Be 87%; stretches Be–S"}], "optical_modes_by_where_symmetry_allows_them": {"Raman and infrared": "14A′ + 7A″"}, "mean_electronic_permittivity": 6.72}, "structure": {"cell": {"a": 12.43, "b": 3.705, "c": 6.781, "beta": 98.11}, "sites": [["Hg", "2a", 0, 0, 0], ["Hg", "2a", 0.2387, 0, 0.713], ["Be", "2a", 0.4894, 0, 0.4629], ["Be", "2a", 0.7501, 0, 0.2336], ["S", "2a", 0.2088, 0, 0.075], ["S", "2a", 0.4451, 0, 0.7473], ["S", "2a", 0.66, 0, 0.4761], ["S", "2a", 0.9224, 0, 0.3217]], "relaxed_in": "r²SCAN", "starting_structure": "a calculated one from the Alexandria database"}, "ground_state": {"method": "r²SCAN", "program": "dft", "energy_above_hull_meV_per_atom": 78, "magnetic_order": "none"}, "notes_on_the_results": {"notes": ["Its lines under 50 cm⁻¹ aren't counted among the strongest, in the shares or in the efficiencies. They lie close to the laser's own line, and their areas go nearly as the inverse square of an unsure frequency. As calculated, and in percent of the strongest line above 50 cm⁻¹, those areas are 1 at 21 and 12 at 45 cm⁻¹.", "A spectrum might not resolve the strongest and the line at 62.9 cm⁻¹. As one line, they would have an efficiency of 3434 × 10⁻⁹ per cm and steradian, but only vibrations that symmetry makes equal count as one line here.", "In the vibration at 63 cm⁻¹, with the largest move of an atom taken as 0.1 Å, the first-order changes of length include −0.05 to +0.05 Å for Hg–S (2.51 to 2.57 Å long, and changing most at 2.55).", "For the three strongest lines above 50 cm⁻¹, the sites with at least 15% of the kinetic energy are: S1 (28%) and S4 (26%) in the A″ line at 63 cm⁻¹; S3 (44%) and S1 (42%) in the A′ line at 307 cm⁻¹; S4 (59%) and S2 (29%) in the A′ line at 319 cm⁻¹. An element's sites are numbered in the structure's order.", "With a least direct gap of only 1.49 eV in r²SCAN, the Raman strengths are rough, and in our test a gap of 1.2 eV gave ZnO the wrong strongest line. They grow fast as a gap narrows, so any error in the gap shows in them, and a laser of 2.33 eV that is near the real gap, or above it, gives other strengths, by resonance.", "Polar modes are given at their transverse frequencies, with only the Raman area that is scattered within about 15 cm⁻¹ of those. Their longitudinal and oblique waves scatter at other frequencies, up to 591 cm⁻¹, and are left out of the lines, the total and the shares."]}, "run_times": {"this_property": ["r²SCAN DFPT Γ-point phonons, permittivity and Born charges with their ground state (8 atoms, 162 k-points, further k-points of its own for the field's response): 2.8 min on 16 vCPUs (Intel Xeon).", "r²SCAN DFPT Raman tensors and χ⁽²⁾ with their ground state (8 atoms, 144 k-points, 1,183-point k-mesh for the density and further k-points of its own for the field's response): 6.2 min on 16 vCPUs (Intel Xeon).", "Together these used 2.4 vCPU-hours."]}}